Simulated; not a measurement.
{"formula": "K2CaMgSb2", "space_group": "P-4m2", "property": "Mössbauer parameters", "of": {"nucleus": "121Sb"}, "method": {"name": "r²SCAN+rVV10", "program": "dft", "known_error": "In our tests its isomer shifts missed 16 measured ones by 0.5 mm/s on average, and its quadrupole couplings missed 83 measured ones of various elements, three of them Sb's, by 10% in the median."}, "notes": ["The parameters are for atoms at rest. Velocities are for the γ ray of 37.13 keV. The coupling is eQVzz, for the ground level's tabulated quadrupole moment Q of −543 mb (Stone, IAEA, INDC(NDS)-0833, 2021).", "The isomer shift is against InSb, from the density at the nucleus by a straight line that is fitted to the measured shifts of 16 sites. In our tests that line put InSb itself at +0.47 mm/s, and not at zero. How well it ranks similar crystals hasn't been tested.", "Spin–orbit coupling is left out, which can move the gradients at and beside Sb. In our tests it moved some heavy elements' by next to nothing, and Bi's in Bi₂Se₃ by over half.", "The remaining notes are on the crystal's structure and ground state.", "The gap in r²SCAN+rVV10 is typically 20 to 30% too narrow, by our tests.", "With spin–orbit coupling a gap in r²SCAN+rVV10 is usually too narrow, so it needn't be nearer the real one than the gap without."], "structure": {"cell": {"a": 5.021, "c": 8.243}, "sites": [["K", "2g", 0, 0.5, 0.3586], ["Ca", "1a", 0, 0, 0], ["Mg", "1b", 0.5, 0.5, 0], ["Sb", "2g", 0, 0.5, 0.7927]], "relaxed_in": "r²SCAN+rVV10", "starting_structure": "a calculated one from the Open Quantum Materials Database"}, "values": {"sites": {"Sb": {"isomer_shift_mm_per_s": 1.15, "quadrupole_coupling_mm_per_s": 7.84, "Vzz_1e21_V_per_m2": -17.9, "asymmetry": 0.64, "Vzz_axis": "at right angles to c"}}}, "ground_state": {"method": "r²SCAN+rVV10", "program": "dft", "energy_above_hull_meV_per_atom": 12, "magnetic_order": "none"}, "notes_on_the_results": {"notes": ["By Löwdin's projections, Sb's valence shell holds 1.70 s and 4.62 p electrons, of which the p orbital along the axis of Vzz holds 1.60 electrons, and the two across it 1.51 each on average. These counts move charge from anions to cations, so they compare only between sites with like neighbours, and to about 0.03 electron. In our tests an imbalance of under 0.2 electron followed the gradient poorly. In a few test crystals an s electron was worth about −19 mm/s of shift, and a p electron +1."]}, "run_times": {"this_property": ["r²SCAN+rVV10 single point with electric field gradients (6 atoms, 192 k-points): 24 s on 4 vCPUs (Intel Xeon).", "r²SCAN+rVV10 single point (6 atoms, 192 k-points): 25 s on 4 vCPUs (Intel Xeon).", "Together these used 3.3 vCPU-minutes."]}}